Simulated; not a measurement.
{"formula": "Cs2LiBaBr5", "space_group": "Cmc2_1", "property": "band gap", "method": {"name": "HSE06, without phonons or spin–orbit coupling, but for the values that name the coupling", "program": "dft"}, "notes": ["The change that spin–orbit coupling makes to the gap is from HSE06 made self-consistent with it.", "Coordinates of k are in the reciprocal axes of the conventional cell."], "structure": {"cell": {"a": 4.785, "b": 19.717, "c": 14.565}, "sites": [["Cs", "4a", 0, 0.1056, 0], ["Cs", "4a", 0, 0.1332, 0.3481], ["Li", "4a", 0, 0.4622, 0.2728], ["Ba", "4a", 0, 0.1862, 0.656], ["Br", "4a", 0, 0.0257, 0.6977], ["Br", "4a", 0, 0.2923, 0.0127], ["Br", "4a", 0, 0.3279, 0.3063], ["Br", "4a", 0, 0.3444, 0.6722], ["Br", "4a", 0, 0.4859, 0.925]], "relaxed_in": "r²SCAN+rVV10", "starting_structure": "a calculated one from the Alexandria database"}, "values": {"band_gap_eV": 5.47, "gap_type": "indirect, but nearly direct", "valence_top_at": "Γ", "conduction_bottom_at": "zone-boundary point k = (0, 1, 0)", "least_direct_gap_eV": 5.49, "least_direct_gap_at": "zone-boundary point k = (0, 1, 0)", "band_gap_with_spin_orbit_eV": 5.3, "gap_type_with_spin_orbit": "indirect", "least_direct_gap_with_spin_orbit_eV": 5.34}, "ground_state": {"method": "r²SCAN+rVV10", "program": "dft", "energy_above_hull_meV_per_atom": 47, "band_gap_eV": 4.71, "magnetic_order": "none"}, "notes_on_the_results": {"on_the_method": {"known_error": "In our tests on ten ionic halides to which it gave 4 to 6 eV, HSE06 was 1.1 to 2.6 eV narrower than the measured band gap."}}, "run_times": {"this_property": ["HSE06 single point with band energies (18 atoms, 10 k-points, bands at 4 k-points): 20 s on 32 vCPUs (Intel Xeon).", "r²SCAN+SOC single point with band energies (18 atoms, 10 k-points, with a search for the band edges over many further k-points): 55 s on 16 vCPUs (Intel Xeon).", "HSE06+SOC single point with band energies (18 atoms, 10 k-points, bands at 1 k-point): 1.7 min on 32 vCPUs (Intel Xeon).", "r²SCAN single point (18 atoms, 20 k-points): 26 s on 4 vCPUs (Intel Xeon).", "r²SCAN single point (18 atoms, 81 k-points): 21 s on 16 vCPUs (Intel Xeon).", "r²SCAN single point with band energies (18 atoms, 20 k-points, bands at 29 k-points): 8 s on 16 vCPUs (AMD EPYC).", "r²SCAN single point with band energies (18 atoms, 20 k-points, bands at 8 k-points): 37 s on 4 vCPUs (Intel Xeon).", "Together these used 91 vCPU-minutes."]}}